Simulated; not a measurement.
{"formula": "Fe", "space_group": "Pm-3n", "property": "magnetic moments under pressure", "method": {"name": "r²SCAN, from cells of slightly less and more volume with the shape and atoms relaxed, at 0 K", "program": "dft", "known_error": "In our tests of r²SCAN on three strongly magnetic metals, the net moment's fall with pressure was within 12% of the measured one in two of them, but three times too small in YFe₂, and in 29 crystals whose d ln m/d ln V was 1 or more, another meta-GGA found no magnetic order in half, and typically differed by a factor of two in the rest."}, "notes": ["The remaining notes are on the crystal's structure and ground state.", "r²SCAN can give a metal moments that are too large, or that the real one lacks, and can choose the wrong order."], "caution": "The crystal's structure or ground state is in some doubt; see the notes after the results.", "values": {"log_moment_slope_with_log_volume": 0.6, "hydrostatic_bulk_modulus_GPa": 163}, "measured": ["Measured on Fe (Im-3m): bulk modulus 160 GPa (approximate value).", "Measured on Fe (α, bcc, Im-3m): bulk modulus 173 GPa (single crystal, 298 K, derived from measured single-crystal elastic constants).", "Measured on Fe (body-centered cubic, Im-3m): bulk modulus 166.4 GPa (ultrasonic)."], "structure": {"cell": {"a": 4.58}, "sites": [["Fe", "2a", 0, 0, 0], ["Fe", "6c", 0.25, 0, 0.5]], "relaxed_in": "r²SCAN", "starting_structure": "a calculated one from the Alexandria database"}, "ground_state": {"method": "r²SCAN", "program": "dft", "energy_above_hull_meV_per_atom": 81, "magnetic_order": "ferromagnetic"}, "notes_on_the_results": {"notes": ["With 2% less and more volume (steps of 0.02 in ln V), and the shape and atoms relaxed, in the same magnetic order, the pressure changes by +3.33 and −3.18 GPa, which is a bulk modulus of 163 GPa.", "The integral of the spin density's size, which is 2.99 μB per atom, changes by −1.27% when squeezed and by +1.12% when stretched, so d ln m/d ln V is 0.60. The net moment changes by −0.029 and +0.023 μB per formula unit.", "The remaining notes are on the crystal's structure and ground state.", "Another structure of this formula, a measured one (COD 9006587) in space group Im-3m, lies 81 meV per atom below the crystal."]}, "run_times": {"this_property": ["r²SCAN relaxation in a fixed cell, 3 runs (8 atoms, 11×11×11 k-mesh, spin-polarised, 1 step): 7 to 8 s each on 16 vCPUs, summing to 22 s."]}}